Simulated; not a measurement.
{"formula": "Sr2Zn(BO3)2", "space_group": "C2/m", "property": "effective masses", "method": {"name": "r²SCAN without spin–orbit coupling or phonons, as the bare bands' conductivity masses, averaged over each edge's carriers at 300 K", "program": "The DFT code and BoltzTraP2 26.3.1", "known_error": "In our tests against HSE06 with spin–orbit coupling, r²SCAN's mean masses were 8% off for the electrons of 12 semiconductors and 13% off for the holes of nine, which were mostly too light."}, "notes": ["A carrier's mass is the harmonic mean over directions.", "The distance to the next band is the least at one k-point, among the states within 0.1 eV of the edge.", "The remaining notes are on the crystal's structure and ground state.", "The gap in r²SCAN is typically 20 to 30% too narrow, by our tests."], "values": {"electron_mass_mₑ": 0.49, "electron_masses_by_direction_mₑ": {"at 13° from the normal to the ab plane": 0.39, "along b": 0.48, "at 13° from a": 0.68}, "electron_density_of_states_mass_mₑ": 0.49, "effective_density_of_conduction_states_at_300_K_per_cm3": 8.7e+18, "conduction_bottom_at": "Γ", "distance_to_the_next_conduction_band_eV": 0.72, "hole_mass_mₑ": 1.5, "hole_masses_by_direction_mₑ": {"along b": 0.61, "at 15° from a": 3.7, "at 15° from the normal to the ab plane": 13}, "hole_density_of_states_mass_mₑ": 3.5, "effective_density_of_valence_states_at_300_K_per_cm3": 1.7e+20, "valence_top_at": "Γ", "distance_to_the_next_valence_band_eV": 0.09}, "structure": {"cell": {"a": 9.151, "b": 5.118, "c": 6.075, "beta": 117.88}, "sites": [["Sr", "4i", 0.2071, 0, 0.6866], ["Zn", "2a", 0, 0, 0], ["B", "4i", 0.4432, 0, 0.2366], ["O", "4i", 0.2772, 0, 0.1628], ["O", "8j", 0.0299, 0.2677, 0.2727]], "relaxed_in": "r²SCAN", "starting_structure": "a calculated one from the Open Quantum Materials Database"}, "ground_state": {"method": "r²SCAN", "program": "dft", "energy_above_hull_meV_per_atom": 10, "magnetic_order": "none"}, "run_times": {"this_property": ["r²SCAN single point with band energies (11 atoms, 72 k-points, bands at 119 k-points): 20 s on 4 vCPUs (AMD EPYC).", "r²SCAN single point with band energies, 4 runs (11 atoms, 72 k-points): from 6 s (bands at 320 k-points) to 13 s (bands at 288 k-points) on 16 vCPUs (AMD EPYC), summing to 38 s.", "BoltzTraP2, band interpolation and Boltzmann transport (11 atoms, 4 bands, 629 irreducible k-points): 11 s on 4 vCPUs (AMD EPYC).", "Together these used 12 vCPU-minutes."]}}